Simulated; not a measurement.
{"formula": "Pb2MnWO6", "space_group": "Fm-3m", "property": "electric field gradients and quadrupole couplings", "method": {"name": "r²SCAN+U (U = 1.7 eV on Mn and 3 eV on W)", "program": "dft", "known_error": "In our tests on 74 crystals, none a known magnet or with a U, 83 quadrupole couplings lay typically 10% from the measured ones, but small ones can be far off, and in four salts with nearly degenerate d orbitals Fe's Mössbauer splittings were mostly 1.6 to 3 times too large."}, "notes": ["The gradients are for atoms at rest. Vzz is the tensor's principal value of largest size. A coupling is the size of eQVzz/h, for the isotope's tabulated quadrupole moment Q (Stone, IAEA, INDC(NDS)-0833, 2021).", "Spin–orbit coupling is left out, which can move the gradients at and beside Pb and W. In our tests it moved some heavy elements' by next to nothing, and Bi's in Bi₂Se₃ by over half.", "We haven't compared a gradient at W with measurement, so the known error doesn't cover it.", "The gradients are those of the magnetic state, whose order, uneven filling of the orbitals or slight distortion can give a site a gradient or an asymmetry that the structure's symmetry forbids. Where it makes a site's atoms differ, the largest is given. An NQR line leaves out the hyperfine field of that order, which would split it.", "The remaining notes are on the crystal's structure and ground state.", "A real form can lie above another if it is made at high pressure or temperature. DFT can also misrank two forms, as r²SCAN puts rutile above anatase, and hcp Co above bcc.", "In our tests on oxides, the gap in r²SCAN with a U missed measured ones by 0.5 eV on average, and was about as often too wide as too narrow.", "With spin–orbit coupling a gap in r²SCAN+U is usually too narrow, so it needn't be nearer the real one than the gap without.", "r²SCAN+U can choose the wrong magnetic order, or give one to a crystal that really has none."], "caution": "The crystal's structure or ground state is in some doubt; see the notes after the results.", "values": {"sites": {"Pb": {"Vzz_1e21_V_per_m2": 0.0}, "Mn": {"Vzz_1e21_V_per_m2": -0.008, "asymmetry": 0.0, "isotope": "55Mn", "quadrupole_coupling_size_MHz": 0.067, "highest_NQR_line_MHz": 0.02}, "W": {"Vzz_1e21_V_per_m2": -0.037, "asymmetry": 0.0}, "O": {"Vzz_1e21_V_per_m2": 0.29, "asymmetry": 0.01, "Vzz_axis": "along ⟨100⟩ (along its bonds to Mn and W)", "isotope": "17O", "quadrupole_coupling_size_MHz": 0.178, "highest_NQR_line_MHz": 0.053}}}, "structure": {"cell": {"a": 8.101}, "sites": [["Pb", "8c", 0.25, 0.25, 0.25], ["Mn", "4a", 0, 0, 0], ["W", "4b", 0.5, 0.5, 0.5], ["O", "24e", 0.2633, 0, 0]], "relaxed_in": "r²SCAN+U (U = 1.7 eV on Mn and 3 eV on W)", "starting_structure": "a calculated one from the Materials Project"}, "ground_state": {"method": "r²SCAN+U", "program": "dft", "energy_above_hull_meV_per_atom": 44, "magnetic_order": "antiferromagnetic"}, "notes_on_the_results": {"notes": ["Among the atoms of O, Vzz lies along 3 different directions.", "By Löwdin's projections, O's p orbital along the axis of Vzz holds 1.67 electrons, and the two across it 1.67 each on average. These counts move charge from anions to cations, so they compare only between sites with like neighbours, and to about 0.03 electron. In our tests an imbalance of under 0.2 electron followed the gradient poorly.", "The remaining notes are on the crystal's structure and ground state.", "The crystal lies 44 meV per atom above another structure of this formula, one from the Materials Project in space group Pnma."]}, "run_times": {"this_property": ["r²SCAN+U single point with electric field gradients (20 atoms, 256 k-points, spin-polarised): 21 s on 16 vCPUs (AMD EPYC).", "r²SCAN+U single point (20 atoms, 256 k-points, spin-polarised): 25 s on 16 vCPUs (AMD EPYC).", "Together these used 12 vCPU-minutes."]}}